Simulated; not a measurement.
{"formula": "Zr2V3Ge4", "space_group": "Pnma", "property": "electric field gradients and quadrupole couplings", "method": {"name": "r²SCAN", "program": "dft", "known_error": "In our tests on 74 crystals, none a known magnet or with a U, 83 quadrupole couplings lay typically 10% from the measured ones, but small ones can be far off, and in four salts with nearly degenerate d orbitals Fe's Mössbauer splittings were mostly 1.6 to 3 times too large."}, "notes": ["The gradients are for atoms at rest. Vzz is the tensor's principal value of largest size. A coupling is the size of eQVzz/h, for the isotope's tabulated quadrupole moment Q (Stone, IAEA, INDC(NDS)-0833, 2021). A site's number counts its element's sites in the structure's order.", "The gradients are those of the magnetic state, whose order, uneven filling of the orbitals or slight distortion can give a site a gradient or an asymmetry that the structure's symmetry forbids. Where it makes a site's atoms differ, the largest is given. An NQR line leaves out the hyperfine field of that order, which would split it.", "The remaining notes are on the crystal's structure and ground state.", "r²SCAN can give a metal moments that are too large, or that the real one lacks, and can choose the wrong order."], "caution": "Some of these results are doubtful; see the notes after them.", "values": {"sites": {"Zr": {"Vzz_1e21_V_per_m2": -1.38, "asymmetry": 0.81, "isotope": "91Zr", "quadrupole_coupling_size_MHz": 5.87, "highest_NQR_line_MHz": 1.6}, "V1": {"Vzz_1e21_V_per_m2": -0.97, "asymmetry": 0.34, "Vzz_axis": "towards a neighbouring Ge", "isotope": "51V", "quadrupole_coupling_size_MHz": 1.21, "highest_NQR_line_MHz": 0.257}, "V2": {"Vzz_1e21_V_per_m2": -2.06, "asymmetry": 0.83, "Vzz_axis": "at 75° to its shortest bond (to Ge)", "isotope": "51V", "quadrupole_coupling_size_MHz": 2.6, "highest_NQR_line_MHz": 0.515}, "Ge1": {"Vzz_1e21_V_per_m2": 5.35, "asymmetry": 0.14, "isotope": "73Ge", "quadrupole_coupling_size_MHz": 25.3, "highest_NQR_line_MHz": 4.22}, "Ge2": {"Vzz_1e21_V_per_m2": 8.11, "asymmetry": 0.06, "isotope": "73Ge", "quadrupole_coupling_size_MHz": 38.4, "highest_NQR_line_MHz": 6.4}, "Ge3": {"Vzz_1e21_V_per_m2": 6.58, "asymmetry": 0.62, "isotope": "73Ge", "quadrupole_coupling_size_MHz": 31.2, "highest_NQR_line_MHz": 5.04}}}, "structure": {"cell": {"a": 6.646, "b": 12.759, "c": 6.758}, "sites": [["Zr", "8d", 0.0101, 0.0937, 0.1728], ["V", "4c", 0.1653, 0.25, 0.5096], ["V", "8d", 0.1595, 0.6252, 0.3356], ["Ge", "4c", 0.036, 0.25, 0.8733], ["Ge", "4c", 0.3088, 0.25, 0.1404], ["Ge", "8d", 0.1778, 0.0422, 0.5451]], "relaxed_in": "r²SCAN", "starting_structure": "a calculated one from the Materials Project"}, "ground_state": {"method": "r²SCAN", "program": "dft", "energy_above_hull_meV_per_atom": 0, "magnetic_order": "ferrimagnetic", "kind_of_order_is_decided_in_this_method": false}, "notes_on_the_results": {"notes": ["By Löwdin's projections, V1's d orbitals hold 4.00 electrons, and dxy + dx²−y² − (dxz + dyz)/2 − dz² is −0.02, with z along the axis of Vzz; V2's d orbitals hold 4.04 electrons, and dxy + dx²−y² − (dxz + dyz)/2 − dz² is −0.09, with z along the axis of Vzz. These counts move charge from anions to cations, so they compare only between sites with like neighbours, and to about 0.03 electron. A positive imbalance makes Vzz more positive, but uneven p orbitals, which aren't counted, often outweigh it.", "At Zr, Ge1, Ge2 and Ge3, a coarser mesh of k-points may change the gradient by up to a quarter, or by 0.04 × 10²¹ V/m² where it is small.", "Where the asymmetry is near 1, Vzz's sign and axis say little.", "The remaining notes are on the crystal's structure and ground state.", "The magnetic order is undecided, since the lowest states are too close to rank with confidence."]}, "run_times": {"this_property": ["r²SCAN single point with electric field gradients, 2 runs (36 atoms, spin-polarised): 2.2 min (100 k-points) and 2.7 min (180 k-points) on 16 vCPUs (AMD EPYC).", "r²SCAN single point (36 atoms, 180 k-points, spin-polarised): 3.9 min on 16 vCPUs (AMD EPYC).", "Together these used 2.3 vCPU-hours."]}}